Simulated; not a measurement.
{"material": "amorphous Si₇₃La₁₂Al₁₀B₅ oxide", "family": "silicate glasses and oxynitrides", "design": {"base": "Si", "second": "La", "second_percent": 12, "third": "Al", "third_percent": 10, "fourth": "B", "fourth_percent": 5, "nitrogen": 0}, "nominal_atomic_percent": {"Al": 3.49, "B": 1.75, "La": 4.19, "O": 65.1, "Si": 25.48}, "method": "One cell of this glass, which learned potentials quenched from the melt and DFT then relaxed. One cell's values scatter about the glass's. Springs kept the hot anions from pairing. So fast a quench leaves more disorder than a real glass has, and the composition may really crystallise or unmix. VASP then calculated the cells in r²SCAN+rVV10 at one k-point, without spin. A cell counts as relaxed if no force is over 0.15 eV/Å. A learned potential proposes how the ions follow a strain or a field, and directions in which it slides are pinned. That can leave one cell's modulus a fifth too high. The moduli are Voigt's averages, an upper bound. Neighbours are counted within 1.32 times the cation's usual distance to its three nearest anions, and their means are over the cations. The mean bond length averages each kind of bond's median. The formation energy is from the elements' crystals and molecules, whose runs had their own cutoff and k-meshes, with no correction. The electrons' responses are plain r²SCAN's. The spectrum is of independent electrons on a finer mesh, with the empty bands raised by HSE06's shift. Tauc's line is fitted where α is 30,000 to 200,000 per cm, and no gap is given where it ends well below the cells' lowest transitions. The index is at 633 nm, from ε∞ in a finite field, with that spectrum's dispersion.", "check_against_measurements": {"summary": "Against measurements on dense films and bulk glasses of oxides and oxynitrides, this method's mean error, and its root-mean-square error in a change, were: density 1% low and 5% (45 cases); Young's modulus 18% low and 21% (29 cases); index 1% high and 3% (34 cases); dielectric constant κ 3% low and 37% (76 cases); Tauc gap 13% low and 23% (31 cases, and 1 with no value). Over amorphous materials of all sorts, they were 1% high and 2% for 50 bond lengths, and 1% high and 13% for 53 coordination numbers. No formation energy or thermal conductivity was compared.", "properties": {"density": {"bar": "met", "least_change_taken_as_resolved": "12%"}, "Young's modulus": {"bar": "missed, with an error in a change of 21% (23% among films), against a bar of 11% and 64% for predicting no change", "least_change_taken_as_resolved": "26%"}, "refractive index": {"bar": "missed, with an error in a change of 4.1% among films, against a bar of 3.5% and 19% for predicting no change", "least_change_taken_as_resolved": "7%"}, "dielectric constant κ": {"bar": "missed, with an error in a change of 37% (45% among films), against a bar of 15% and 90% for predicting no change", "least_change_taken_as_resolved": "57%"}, "Tauc gap": {"bar": "missed, with an error in a change of 23%, against a bar of 9% and 39% for predicting no change", "least_change_taken_as_resolved": "26%"}, "mean bond length": {"bar": "missed, with an error in a change of 2.7% among films, against a bar of 2% and 22% for predicting no change", "least_change_taken_as_resolved": "4%"}, "mean coordination number": {"bar": "missed, with an error in a change of 13% (15% among films), against a bar of 10% and 69% for predicting no change", "least_change_taken_as_resolved": "17%"}}}, "atoms_in_the_cell": {"Al": 3, "B": 2, "La": 5, "O": 65, "Si": 25}, "density_g_per_cm3": 2.956, "youngs_modulus_gpa": 69.444, "mean_coordination": 4.286, "mean_bond_length_angstrom": 1.817, "formation_energy_ev_per_atom": -3.088, "static_dielectric_constant": 6.476, "refractive_index": 1.576, "tauc_gap_ev": 6.454, "bulk_modulus_gpa": 46.006, "shear_modulus_gpa": 27.813, "electronic_dielectric_constant": 2.454, "hse06_gap_between_levels_at_gamma_ev": 5.735, "failures": [], "structure_from_the_learned_potential": {"cubic_cell_side_angstrom": 11.27, "positions_angstrom": {"Al": [[0.131, 2.778, 8.76], [6.989, 6.126, 7.583], [4.533, 7.707, 0.442]], "B": [[3.773, 0.53, 9.187], [7.62, 0.482, 9.447]], "La": [[4.247, 2.156, 5.813], [10.514, 10.376, 9.038], [9.492, 2.282, 3.188], [8.557, 2.557, 6.827], [5.016, 9.41, 8.099]], "O": [[10.87, 7.019, 1.083], [6.625, 9.846, 3.313], [7.313, 9.663, 0.814], [4.154, 6.156, 11.085], [9.335, 9.237, 7.443], [2.968, 6.483, 8.72], [6.889, 10.182, 6.535], [7.432, 4.926, 6.398], [1.784, 2.586, 6.107], [3.179, 4.587, 6.871], [2.92, 4.155, 9.924], [8.333, 6.619, 0.121], [9.872, 2.232, 0.4], [4.172, 10.527, 2.621], [10.713, 4.713, 10.988], [10.878, 9.547, 4.788], [5.378, 0.095, 4.845], [1.206, 0.129, 5.651], [0.62, 4.153, 7.802], [1.059, 2.3, 10.102], [3.79, 7.249, 6.46], [9.621, 10.951, 10.965], [0.493, 2.549, 2.68], [8.384, 0.814, 1.898], [1.236, 9.841, 10.022], [8.456, 8.505, 5.121], [6.93, 7.866, 7.219], [2.062, 8.897, 5.401], [10.247, 7.247, 3.683], [2.328, 11.179, 0.845], [5.345, 5.736, 7.945], [6.369, 1.589, 6.639], [1.626, 10.37, 3.261], [7.627, 7.603, 2.517], [8.206, 0.772, 5.062], [9.721, 3.141, 9.162], [5.394, 3.779, 5.066], [4.511, 8.829, 4.616], [5.116, 7.439, 2.079], [3.568, 1.691, 9.864], [10.421, 7.077, 9.803], [2.591, 2.899, 0.922], [8.177, 4.057, 11.255], [1.528, 6.256, 10.8], [8.175, 6.046, 8.826], [4.125, 0.381, 7.879], [8.385, 0.688, 8.382], [6.695, 5.305, 1.739], [3.16, 8.746, 0.368], [7.606, 1.239, 10.593], [2.871, 1.439, 3.042], [1.158, 5.088, 5.339], [6.749, 10.572, 9.526], [9.198, 9.546, 2.81], [9.333, 5.183, 2.149], [2.656, 4.018, 3.373], [5.67, 8.432, 10.418], [8.306, 8.59, 9.848], [0.644, 5.501, 2.846], [10.523, 2.143, 5.418], [7.964, 3.635, 4.342], [3.724, 10.579, 9.891], [0.05, 1.327, 7.718], [2.793, 6.673, 4.056], [6.357, 6.009, 4.185]], "Si": [[2.925, 5.745, 10.192], [6.789, 4.582, 4.911], [2.512, 10.021, 10.941], [1.851, 5.336, 3.882], [2.52, 2.728, 10.582], [11.23, 6.262, 10.96], [5.144, 10.09, 3.805], [9.618, 3.526, 10.732], [8.118, 5.295, 1.009], [2.721, 11.209, 2.401], [6.834, 0.34, 5.707], [1.612, 4.175, 6.578], [2.037, 2.764, 2.452], [3.267, 7.867, 5.044], [7.034, 9.301, 10.557], [3.859, 5.956, 7.485], [8.845, 0.903, 0.378], [0.504, 1.501, 6.159], [7.702, 9.21, 2.307], [10.547, 6.255, 2.461], [1.116, 10.05, 4.752], [6.345, 6.602, 2.674], [8.787, 7.037, 9.892], [8.028, 8.934, 6.625], [9.691, 8.702, 4.107]]}}, "structure_relaxed_by_dft": {"cubic_cell_side_angstrom": 11.257, "positions_angstrom": {"Al": [[0.133, 2.765, 8.766], [6.979, 6.12, 7.572], [4.54, 7.707, 0.437]], "B": [[3.761, 0.536, 9.166], [7.604, 0.493, 9.43]], "La": [[4.236, 2.154, 5.778], [10.49, 10.325, 9.035], [9.475, 2.261, 3.196], [8.544, 2.578, 6.825], [5.008, 9.393, 8.076]], "O": [[10.85, 7.028, 1.085], [6.633, 9.842, 3.302], [7.303, 9.65, 0.805], [4.168, 6.15, 11.079], [9.321, 9.209, 7.425], [2.966, 6.486, 8.721], [6.882, 10.178, 6.533], [7.418, 4.915, 6.394], [1.783, 2.581, 6.107], [3.172, 4.58, 6.876], [2.925, 4.154, 9.908], [8.317, 6.609, 0.11], [9.85, 2.223, 0.417], [4.164, 10.498, 2.62], [10.691, 4.712, 10.991], [10.862, 9.541, 4.794], [5.371, 0.086, 4.843], [1.22, 0.124, 5.652], [0.609, 4.142, 7.802], [1.054, 2.316, 10.119], [3.788, 7.232, 6.454], [9.57, 10.931, 10.941], [0.498, 2.541, 2.681], [8.347, 0.803, 1.899], [1.233, 9.83, 10.008], [8.429, 8.502, 5.1], [6.909, 7.858, 7.205], [2.074, 8.885, 5.387], [10.239, 7.233, 3.694], [2.337, 11.175, 0.835], [5.342, 5.722, 7.948], [6.363, 1.605, 6.617], [1.61, 10.36, 3.248], [7.631, 7.595, 2.506], [8.203, 0.766, 5.044], [9.71, 3.127, 9.163], [5.373, 3.796, 5.049], [4.532, 8.804, 4.614], [5.118, 7.46, 2.078], [3.561, 1.693, 9.848], [10.418, 7.07, 9.791], [2.61, 2.903, 0.931], [8.158, 4.048, 11.246], [1.535, 6.239, 10.812], [8.177, 6.036, 8.8], [4.108, 0.385, 7.851], [8.363, 0.705, 8.359], [6.674, 5.311, 1.734], [3.16, 8.734, 0.36], [7.584, 1.251, 10.577], [2.872, 1.428, 3.052], [1.152, 5.083, 5.336], [6.742, 10.564, 9.511], [9.211, 9.528, 2.791], [9.313, 5.186, 2.148], [2.658, 4.007, 3.381], [5.662, 8.423, 10.396], [8.295, 8.579, 9.823], [0.648, 5.495, 2.831], [10.509, 2.13, 5.434], [7.955, 3.64, 4.33], [3.713, 10.568, 9.862], [0.076, 1.31, 7.732], [2.8, 6.659, 4.044], [6.359, 6.021, 4.186]], "Si": [[2.932, 5.74, 10.192], [6.777, 4.584, 4.901], [2.514, 10.012, 10.923], [1.849, 5.328, 3.875], [2.528, 2.732, 10.58], [11.222, 6.259, 10.957], [5.151, 10.069, 3.794], [9.604, 3.518, 10.734], [8.098, 5.291, 1.009], [2.719, 11.19, 2.395], [6.827, 0.347, 5.697], [1.607, 4.172, 6.578], [2.045, 2.756, 2.456], [3.279, 7.85, 5.033], [7.026, 9.294, 10.535], [3.856, 5.948, 7.488], [8.812, 0.9, 0.383], [0.512, 1.49, 6.168], [7.709, 9.206, 2.294], [10.532, 6.251, 2.46], [1.118, 10.033, 4.745], [6.338, 6.608, 2.674], [8.782, 7.027, 9.872], [8.009, 8.925, 6.606], [9.682, 8.691, 4.104]]}}, "run_times": ["melt and quench on the learned potential PET-MAD-S 1.6 (with VASP's single points, to correct its pressure), 6 runs (98 to 103 atoms): 6,355 to 7,536 s each on 4 vCPUs (AMD EPYC).", "r²SCAN+rVV10 relaxation in VASP, 6 runs (98 to 103 atoms): 402 to 936 s each on 16 vCPUs (AMD EPYC, Intel Xeon).", "r²SCAN response to a field in VASP, 4 runs (98 to 100 atoms): 1,456 to 2,805 s each on 16 vCPUs (AMD EPYC, Intel Xeon).", "r²SCAN+rVV10 force constants in VASP, 4 runs (98 to 100 atoms): 565 to 857 s each on 16 vCPUs (AMD EPYC, Intel Xeon).", "r²SCAN+rVV10 elastic constants in VASP, 6 runs (98 to 103 atoms): 1,068 to 1,400 s each on 16 vCPUs (AMD EPYC, Intel Xeon).", "HSE06 levels in VASP, 4 runs (98 to 100 atoms): 184 to 260 s each on 16 vCPUs (AMD EPYC, Intel Xeon).", "r²SCAN optical spectrum in VASP, 4 runs (98 to 100 atoms): 599 to 1,421 s each on 16 vCPUs (AMD EPYC, Intel Xeon).", "r²SCAN response to a field in VASP (again, by damped steps, as the Born charges had missed their sum rule) (98 atoms): 1,667 s on 16 vCPUs (Intel Xeon)."]}